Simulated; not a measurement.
{"formula": "AgPdTeO6", "space_group": "P-31c", "property": "relaxed structure and formation energy", "method": {"name": "r²SCAN", "program": "dft", "known_error": "On oxides and halides in our tests, it missed measured formation enthalpies by 0.07 eV per atom and volumes by 1% on average. Its competing phases and elements may have used any of our builds. Put on one zero, their energies agreed within 0.13 meV per atom in nine of ten, but about one magnetic run in fifty ended in another state."}, "notes": ["The values with spin–orbit coupling rest on a further run, with no atom moved and the spins started along c. All the others leave it out.", "The hull is built from a list of measured and predicted phases of these elements, in the same method. Most of those were relaxed by a learned potential and then loosely by DFT, which in a few left the potential's cell as it was.", "In our tests the cohesive energies of 22 transition metals missed by 0.4 eV per atom on average, and a compound carries its elements' errors in proportion.", "The states at the Fermi level are averaged over about 0.1 eV.", "Our list of phases has no other structure of this formula, so none was compared.", "Without a U, r²SCAN can turn an insulating oxide or halide with moments into a metal.", "r²SCAN can give a metal moments that are too large, or that the real one lacks, and can choose the wrong order."], "caution": "Some of these results are doubtful; see the notes after them.", "structure": {"cell": {"a": 5.173, "c": 9.505}, "sites": [["Ag", "2b", 0, 0, 0], ["Pd", "2c", "1/3", "2/3", 0.25], ["Te", "2d", "2/3", "1/3", 0.25], ["O", "12i", 0.0071, 0.3672, 0.6372]], "relaxed_in": "r²SCAN", "before_relaxation": {"source": "a calculated one from the Alexandria database", "space_group": "P-31c", "cell": {"a": 5.252, "c": 9.742}, "sites": [["Ag", "2b", 0, 0, 0], ["Pd", "2c", "1/3", "2/3", 0.25], ["Te", "2d", "2/3", "1/3", 0.25], ["O", "12i", 0.0068, 0.37, 0.6372]]}}, "values": {"formation_energy_eV_per_atom": -0.638, "energy_above_hull_meV_per_atom": 4, "cohesive_energy_eV_per_atom": 3.56, "band_gap_eV": 0.0, "states_at_fermi_level_per_eV_per_atom": 0.32, "unenhanced_sommerfeld_coefficient_mJ_per_K2_per_mol_of_atoms": 0.74, "density_g_per_cm3": 6.6, "volume_Å3_per_atom": 12.24, "magnetic_order": "ferromagnetic", "kind_of_order_is_decided_in_this_method": true, "net_moment_μB_per_formula_unit": 1.0, "formation_energy_with_spin_orbit_eV_per_atom": -0.633, "band_gap_with_spin_orbit_eV": 0.0, "states_at_fermi_level_with_spin_orbit_per_eV_per_atom": 0.32, "dimensions_of_bonding": 3, "is_polar": false, "nearest_neighbours_Å": {"Te–O": 1.94, "Pd–O": 1.99, "Ag–O": 2.29}, "neighbours": {"Ag": "6 O at 2.29 Å [AgO₆ octahedron]", "Pd": "6 O at 1.99 Å [PdO₆ octahedron, angles 80 to 94°]", "Te": "6 O at 1.94 Å [TeO₆ octahedron, angles 83 to 93°]", "O": "1 Te at 1.94 Å, 1 Pd at 1.99 Å (Te–O–Pd 99°) and 1 Ag at 2.29 Å"}, "shortest_distances_of_other_pairs_Å": {"Ag–Pd": 3.82}, "lowest_mixture_of_other_formulas": [{"formula": "AgTeO4", "space_group": "P2_1/c", "share_of_atoms": 0.444, "formation_energy_eV_per_atom": -0.724, "structure_is_by_analogy": true}, {"formula": "AgPd3O6", "space_group": "Cmmm", "share_of_atoms": 0.37, "formation_energy_eV_per_atom": -0.489, "structure_is_from": "OQMD"}, {"formula": "TeO3", "space_group": "R-3c", "share_of_atoms": 0.148, "formation_energy_eV_per_atom": -0.932, "structure_is_from": "the Materials Project"}, {"formula": "O2", "space_group": "C2/m", "share_of_atoms": 0.037, "formation_energy_eV_per_atom": -0.028, "structure_is_from": "the Materials Project"}], "energy_above_that_mixture_meV_per_atom": 4}, "notes_on_the_results": {"notes": ["A learned potential took the relaxation's first steps, and DFT finished it. Its relaxation looked for no distortion of lower symmetry, except any that an order of spins or orbitals brings. A separate calculation of its harmonic phonons, in the same method, gave an imaginary mode. That may mean that the crystal would distort at 0 K, but in a metal or a magnet it can also be only an error of that calculation. These values are for the structure as given.", "Through its 6 O, Ag shares corners with 6 Pd and 6 Te. Through its 6 O, Pd shares edges with 3 Te, and corners with 6 Ag. Through its 6 O, Te shares edges with 3 Pd, and corners with 6 Ag.", "The formation energy is relative to fcc Ag, fcc Pd (ferromagnetic in r²SCAN, unlike the real metal; the moments lower that metal by about 10 meV per Pd atom), trigonal Te and O₂ molecules.", "The relaxed crystal is itself among the listed phases, one from Alexandria.", "The Ag ions lie on a symmetry axis and, by a rough count from the net moment, may have their d level partly filled. Uniform strains that split it led to no clearly lower state, but no run started from a Jahn–Teller distortion that alternates from ion to ion. So r²SCAN could have missed a gap that needs such a distortion, or an order of the orbitals or charges."]}, "run_times": {"relaxation_and_ground_state": ["The learned potential PET-MAD, first guess at the structure, which DFT may not use (18 atoms): 8 s on 4 vCPUs (AMD EPYC).", "r²SCAN single point, 6 runs (18 atoms): from 13 s (48 k-points, spin-polarised) to 53 s (150 k-points, spin-polarised, light settings) on 4 vCPUs (AMD EPYC), summing to 2.4 min.", "r²SCAN single point, 16 runs (spin-polarised): from 8 s (18 atoms, 108 k-points, light settings) to 4.1 min (72 atoms, 192 k-points) on 16 vCPUs (AMD EPYC), summing to 14 min.", "r²SCAN relaxation (18 atoms, 196 k-points, spin-polarised, 6 steps): 16 s on 16 vCPUs (AMD EPYC).", "r²SCAN single point (18 atoms, 150 k-points, spin-polarised, light settings): 84 s on 16 vCPUs (AMD EPYC).", "r²SCAN single point with band energies, 2 runs (18 atoms, 768 k-points, spin-polarised): 26 s (bands at 16 k-points) and 35 s (bands at 144 k-points) on 16 vCPUs (AMD EPYC).", "r²SCAN single point with density of states (18 atoms, 108 k-points, 864-point k-mesh for the density of states, spin-polarised): 26 s on 16 vCPUs (AMD EPYC).", "r²SCAN+SOC single point with density of states (18 atoms, 108 k-points, 864-point k-mesh for the density of states): 2.9 min on 16 vCPUs (AMD EPYC).", "Together these used 5.5 vCPU-hours."]}}